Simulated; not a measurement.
{"formula": "Ba3Cr2O8", "space_group": "R-3m", "property": "relaxed structure and ground state", "method": {"name": "r²SCAN+D3", "program": "dft", "in_general": "The crystal is relaxed with density functional theory in a plane-wave PAW code, using r²SCAN+D3, with spin. That is r²SCAN, a meta-GGA functional, with the D3(BJ) correction for dispersion forces. DFT starts from a learned potential's guess (PET-MAD or PET-OMat) where that lies near the starting structure, and from the starting structure too where the guess goes far. A few collinear magnetic orders are tried wherever a moment survives, and the relaxation keeps the starting symmetry unless such an order lowers it. All this is at 0 K, for perfectly ordered crystals, without zero-point energy, spin–orbit coupling or a Hubbard U. D3 adds an attraction between pairs of atoms, whose strength goes by their elements and their numbers of neighbours. It is used with Becke–Johnson damping and without its three-body term. D4 has one, but its pair terms differ too, since they depend on charges and have other fitted numbers. In the binding between layers, chains or molecules, that difference outweighed the triples in about half of 38 crystals that we compared. For some elements the pairs' strength can change abruptly with the number of neighbours, which put steps of up to 75 meV per atom in the energies of their measured crystals as we scaled the cells. Such steps turned up with Cr, Mn, Fe, Co, Ni, Ge, Mo, Tc, Ru, Pd, In, Sn, W, Re, Tl and Pb, though seldom with some of them."}, "notes": ["The dispersion term of r²SCAN+D3 can change abruptly with an atom's number of neighbours. As we scaled measured crystals' cells, this put steps of up to 53 meV per atom in the energies of some with Cr. We didn't check this crystal or its elements' references for such a step. One could make its cell and energy wrong."], "structure": {"cell": {"a": 5.719, "c": 21.338}, "sites": [["Ba", "3a", 0, 0, 0], ["Ba", "6c", 0, 0, 0.2058], ["Cr", "6c", 0, 0, 0.4069], ["O", "6c", 0, 0, 0.3282], ["O", "18h", 0.1612, 0.8388, 0.5656]], "relaxed_in": "r²SCAN+D3", "starting_structure": "a measured one from the Crystallography Open Database", "before_relaxation": {"space_group": "R-3m", "cell": {"a": 5.745, "c": 21.388}, "sites": [["Ba", "3a", 0, 0, 0], ["Ba", "6c", 0, 0, 0.2059], ["Cr", "6c", 0, 0, 0.407], ["O", "6c", 0, 0, 0.3287], ["O", "18h", 0.1617, 0.8383, 0.5654]]}}, "values": {"volume_Å3_per_atom": 15.5, "density_g_per_cm3": 5.31, "formation_energy_eV_per_atom": -2.76, "band_gap_eV": 0.17, "least_direct_gap_eV": 0.17, "magnetic_order": "antiferromagnetic", "net_spin_moment_μB_per_formula_unit": 0.0, "largest_atomic_spin_moment_μB": 0.74}, "measured": ["Measured at an unlisted temperature: a = 5.745 Å and c = 21.388 Å (Aczel et al., Acta Crystallographica E, 2007; COD 2216715). The relaxed volume is 1.1% smaller. In the measured cell, the relaxed fractional coordinates put every atom within 0.02 Å of its measured place."], "notes_on_the_results": {"notes": ["Relaxed Ba₃Cr₂O₈: space group R-3m, 13 atoms in the primitive cell, 15.50 Å³ per atom, 5.31 g/cm³", "Neighbours: Ba1 has 12 O (6 at 2.75 and 6 at 3.30 Å). Ba2 has 10 O (1 at 2.61, 3 at 2.81 and 6 at 2.92 Å). Cr has 4 O (1 at 1.68 and 3 at 1.70 Å) [CrO₄ tetrahedron]. O1 has 1 Cr at 1.68 Å and 4 Ba (1 at 2.61 and 3 at 3.30 Å). O2 has 1 Cr at 1.70 Å and 4 Ba (1 at 2.75, 1 at 2.81 and 2 at 2.92 Å). The shortest Ba–Cr distance is 3.50 Å, Ba–Ba 3.70 Å and Cr–Cr 3.97 Å.", "Formation energy: −2.760 eV per atom, from bcc Ba (space group Im-3m), antiferromagnetic bcc Cr (space group Im-3m) and O₂ molecules.", "Magnetism: undecided, since the lowest states are too close to rank with confidence. One has a net moment of 2.0 μB per formula unit, and the results here are for another, which is antiferromagnetic, with no net moment. Spins are opposed in all of the Cr–Cr pairs at 3.97 Å and in none at 4.56 Å. The spins form (001) layers 3.1 to 4.0 Å apart, two up and two down. The moments within atomic spheres, whose radii are about 0.4 of each atom's shortest bond and so grow with it, are Cr ±0.74 μB.", "This is the lowest state found from 24 collinear starts. On one structure close to the final one, rougher runs with fewer k-points give the states these energies in meV per Cr, by the share of Cr–Cr pairs that are opposed: this order (all at 3.97 Å and none at 4.56 Å), −0.7; parallel, 0; all at 3.97 Å and all at 4.56 Å, +0.2; none at 3.97 Å and 1/3 at 4.56 Å, +2.5. With each relaxed and with the full k-points, this state lies 0.7 meV per Cr below parallel spins. The list leaves out further states, from +3.4 up.", "The starting symmetry leaves electrons in a partly filled degenerate level, so strains that split it were tried too, and led to this state. Parallel spins weren't found with the same distortion, so the small difference between the two may hold more than a coupling of the spins, and isn't counted as one.", "That distortion shifts atoms by up to 0.05 Å, which is averaged out in the structure above.", "Band gap (r²SCAN+D3): 0.17 eV, direct. That is in the zone of the magnetic cell, which is twice as large as the crystal's primitive cell and folds its bands."]}, "run_times": {"this_calculation": ["r²SCAN+D3 single point, 15 runs: from 4 s (13 atoms, 108 k-points, light settings) to 35 s (13 atoms, 108 k-points, spin-polarised, light settings) on 4 vCPUs, summing to 5.1 min.", "r²SCAN+D3 single point, 19 runs (spin-polarised): from 6 s (13 atoms, 108 k-points, light settings) to 1.9 min (26 atoms, 392 k-points) on 16 vCPUs, summing to 5.6 min.", "r²SCAN+D3 relaxation, 5 runs (13 atoms, spin-polarised): from 34 s (196 k-points, 7 steps) to 2.1 min (100 k-points, 13 steps) on 16 vCPUs (AMD EPYC), summing to 5.4 min.", "r²SCAN+D3 single point with band energies, 2 runs (26 atoms, 392 k-points, spin-polarised): 2.5 min (bands at 102 k-points) and 2.5 min (bands at 20 k-points) on 16 vCPUs (AMD EPYC).", "s-dftd3, D3 dispersion energies at several volumes (13 atoms): 1 s on 4 vCPUs (AMD EPYC).", "Together these used 4.6 vCPU-hours."]}}